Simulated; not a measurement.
{"formula": "Ti2IrPd", "space_group": "P4/mmm", "property": "relaxed structure and formation energy", "method": {"name": "r²SCAN", "program": "dft", "known_error": "On alloys and other crystals with few anions or none in our tests, it missed measured formation enthalpies by 0.05 eV per atom and volumes by 1.5% on average. Its competing phases and elements may have used any of our builds. Put on one zero, their energies agreed within 0.13 meV per atom in nine of ten, but about one magnetic run in fifty ended in another state."}, "notes": ["A learned potential took the relaxation's first steps, and DFT finished it. No distortion of lower symmetry was looked for, except any that an order of spins or orbitals brings, so the crystal may be unstable against one.", "The values with spin–orbit coupling rest on a further run, with no atom moved and the spins started along c. All the others leave it out.", "The hull is built from a list of measured and predicted phases of these elements, in the same method. Most of those were relaxed by a learned potential and then loosely by DFT, which in a few left the potential's cell as it was.", "In our tests the cohesive energies of 22 transition metals missed by 0.4 eV per atom on average, and a compound carries its elements' errors in proportion.", "The states at the Fermi level are averaged over about 0.1 eV.", "The formation energy is relative to ω-Ti (lower in r²SCAN than its usual form), fcc Ir and fcc Pd (ferromagnetic in r²SCAN, unlike the real metal; the moments lower that metal by about 10 meV per Pd atom)."], "caution": "Some of these results are doubtful; see the notes after them.", "values": {"formation_energy_eV_per_atom": -0.759, "energy_above_hull_meV_per_atom": 17, "cohesive_energy_eV_per_atom": 5.91, "band_gap_eV": 0.0, "states_at_fermi_level_per_eV_per_atom": 0.7, "unenhanced_sommerfeld_coefficient_mJ_per_K2_per_mol_of_atoms": 1.64, "density_g_per_cm3": 10.77, "volume_Å3_per_atom": 15.21, "magnetic_order": "antiferromagnetic", "kind_of_order_is_decided_in_this_method": true, "net_moment_μB_per_formula_unit": 0.0, "formation_energy_with_spin_orbit_eV_per_atom": -0.755, "band_gap_with_spin_orbit_eV": 0.0, "states_at_fermi_level_with_spin_orbit_per_eV_per_atom": 0.69, "dimensions_of_bonding": 3, "is_polar": false, "nearest_neighbours_Å": {"Ti–Ir": 2.68, "Ti–Pd": 2.8}, "neighbours": {"Ti": "4 Ir at 2.68 Å, 4 Pd at 2.80 Å and 4 Ti at 2.87 Å [cuboctahedron]", "Ir": "8 Ti at 2.68 Å and 4 Ir at 2.87 Å [cuboctahedron]", "Pd": "8 Ti at 2.80 Å and 4 Pd at 2.87 Å [cuboctahedron]"}, "shortest_distances_of_other_pairs_Å": {"Ir–Pd": 3.68}, "lowest_mixture_of_other_formulas": [{"formula": "Ti2Ir", "space_group": "I4/mmm", "share_of_atoms": 0.375, "formation_energy_eV_per_atom": -0.781, "structure_is_by_analogy": true}, {"formula": "TiPd2", "space_group": "Immm", "share_of_atoms": 0.375, "formation_energy_eV_per_atom": -0.649, "structure_is_from": "the Materials Project"}, {"formula": "TiIr", "space_group": "Cmmm", "share_of_atoms": 0.25, "formation_energy_eV_per_atom": -0.957, "structure_is_from": "OQMD"}], "energy_above_that_mixture_meV_per_atom": 17}, "structure": {"cell": {"a": 2.874, "c": 7.363}, "sites": [["Ti", "2g", 0, 0, 0.2379], ["Ir", "1c", 0.5, 0.5, 0], ["Pd", "1d", 0.5, 0.5, 0.5]], "relaxed_in": "r²SCAN", "before_relaxation": {"source": "a calculated one from the Alexandria database", "space_group": "P4/mmm", "cell": {"a": 2.893, "c": 7.374}, "sites": [["Ti", "2g", 0, 0, 0.2377], ["Ir", "1c", 0.5, 0.5, 0], ["Pd", "1d", 0.5, 0.5, 0.5]]}}, "notes_on_the_results": {"notes": ["Another structure of this formula, one built by analogy with a form of Ti₂NiIr, in space group Fm-3m, lies 41 meV per atom above the crystal.", "DFT often gives a metal weak moments that the real one lacks, so this one's may not be real."]}, "run_times": {"relaxation_and_ground_state": ["The learned potential PET-MAD, first guess at the structure, which DFT may not use (4 atoms): 13 s on 4 vCPUs (Intel Xeon).", "r²SCAN single point, 9 runs: from 4 s (4 atoms, 144 k-points, spin-polarised) to 21 s (8 atoms, 288 k-points, spin-polarised, light settings) on 4 vCPUs (AMD EPYC), summing to 99 s.", "r²SCAN single point (8 atoms, 1,734 k-points, spin-polarised): 23 s on 16 vCPUs (AMD EPYC).", "r²SCAN relaxation, 2 runs (4 atoms, 588 k-points, spin-polarised, 6 steps): 13 to 18 s each on 4 vCPUs (AMD EPYC).", "r²SCAN relaxation, 3 runs (spin-polarised): from 16 s (4 atoms, 3,468 k-points, 5 steps) to 31 s (8 atoms, 1,734 k-points, 4 steps) on 16 vCPUs (AMD EPYC), summing to 69 s.", "r²SCAN single point, 6 runs (8 atoms, spin-polarised, light settings): from 14 s (243 k-points) to 39 s (288 k-points) on 4 vCPUs (AMD EPYC), summing to 2.3 min.", "r²SCAN single point with band energies (4 atoms, 3,468 k-points, bands at 329 k-points, spin-polarised): 21 s on 16 vCPUs (AMD EPYC).", "r²SCAN single point with density of states (4 atoms, 2,250 k-points, spin-polarised): 29 s on 4 vCPUs (AMD EPYC).", "r²SCAN+SOC single point with density of states (4 atoms, 2,250 k-points): 30 s on 16 vCPUs (AMD EPYC).", "Together these used 59 vCPU-minutes."]}}